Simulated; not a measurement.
{"formula": "BaTaF7", "space_group": "Pa-3", "property": "large polarons", "method": {"name": "r²SCAN, by Fröhlich's model and Feynman's solution of it, from the band masses, the Born charges and the vibrations at Γ", "program": "dft", "known_error": "In our tests on six simple semiconductors and halides, the electrons' coupling lay within 20% of the value that follows from measurements in five (listed by Devreese, arXiv:cond-mat/0004497) and was half of it in CuCl (whose measured phonon we took from memory), and holes, edges of d or f bands and compounds of Pb, Bi or Po weren't tested."}, "notes": ["Spin–orbit coupling is left out. Where an edge is made of the levels of Ta, other than s levels, it can change that carrier's mass severalfold, and the other values change with the mass.", "Here k is in the reciprocal vectors of the cell that is given.", "The remaining notes are on the crystal's structure and ground state.", "The gap of a halide in r²SCAN is typically 25 to 35% too narrow, by our tests."], "caution": "The crystal's structure or ground state is in some doubt; see the notes after the results.", "values": {"electron_frohlich_coupling": null, "electron_polaron_binding_meV": null, "electron_polaron_mass_m_e": null, "hole_frohlich_coupling": null, "hole_polaron_binding_meV": null, "hole_polaron_mass_m_e": null, "mean_longitudinal_polar_phonon_meV": 36}, "structure": {"cell": {"a": 9.908}, "sites": [["Ba", "4a", 0, 0, 0], ["Ba", "4b", 0.5, 0.5, 0.5], ["Ta", "8c", 0.2234, 0.2234, 0.2234], ["F", "8c", 0.3358, 0.3358, 0.3358], ["F", "24d", 0.0529, 0.1178, 0.2561], ["F", "24d", 0.1008, 0.1348, 0.7747]], "relaxed_in": "r²SCAN", "starting_structure": "a calculated one from the Materials Project"}, "ground_state": {"method": "r²SCAN", "program": "dft", "energy_above_hull_meV_per_atom": 0, "magnetic_order": "none"}, "notes_on_the_results": {"notes": ["ε∞ is 2.51 and ε₀ is 10.0, and 1/ε∞ − 1/ε₀, as a mean over directions, is 0.298. The longitudinal polar modes that screen most lie between 15 and 75 meV. One mean stands for them only roughly.", "Electrons, at a point near k = (0.33, 0, 0): their bands are flat in some direction, so they have no mass, and the model doesn't apply.", "Holes, at a point near k = (0.22, 0.22, 0.11): their bands are flat in some direction, so they have no mass, and the model doesn't apply.", "The remaining notes are on the crystal's structure and ground state.", "Learned potentials relaxed some other structures of this formula and put them higher, and DFT didn't calculate them, so one may still be lower."]}, "run_times": {"this_property": ["r²SCAN DFPT Γ-point phonons, permittivity and Born charges with their ground state (72 atoms, 3×3×3 k-mesh, further k-points of its own for the field's response): 5.8 min on 16 vCPUs (AMD EPYC).", "r²SCAN single point with band energies, 4 runs (72 atoms, 3×3×3 k-mesh): from 7 s (bands at 1 k-point) to 2.9 min (bands at 196 k-points) on 16 vCPUs (AMD EPYC), summing to 7.3 min.", "Together these used 3.5 vCPU-hours."]}}